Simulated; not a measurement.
{"formula": "Zn2V2O7", "space_group": "C2/m", "property": "Raman spectrum", "method": {"name": "harmonic modes at Γ, from force constants, Born charges and Raman tensors by perturbation theory in r²SCAN, with Placzek's formula for a powder's areas at 532 nm and 300 K, off resonance", "program": "The DFT code, with our own scripts for the modes, their symmetries and their areas", "known_error": "In our tests on 40 insulators, half of 110 measured Raman lines were met within 1.4%, and nine in ten within 7%; the line of largest area was the one that is measured strongest in 8 of 10 crystals (whose spectra we took from memory), and no efficiency was set against a measured one."}, "notes": ["Strongest means of largest area. Widths aren't calculated, and a narrow line may stand taller.", "Only a few kinds of bond are examined in naming a mode's motion, so it may also stretch others.", "Wavevectors q are in the reciprocal axes of the conventional cell.", "The remaining notes are on the crystal's structure and ground state.", "In our tests on thirteen oxides of pentavalent V, the gap in r²SCAN was from 13% narrower than the measured one to 30% wider, and more often wider."], "caution": "Some of these results are doubtful; see the notes after them.", "values": {"lines_allowed_by_symmetry": 15, "strongest_line_cm-1": 893, "strongest_line_percent_of_area": 41, "strongest_line_efficiency_1e-9_per_cm_per_sr": 1600, "total_efficiency_1e-9_per_cm_per_sr": 3900, "lines": [{"frequency_cm-1": 63, "symmetry": "Bg", "area_percent_of_strongest": 34, "kinetic_energy_and_motion": "Zn 86%; stretches Zn–O"}, {"frequency_cm-1": 115, "symmetry": "Bg", "area_percent_of_strongest": 4, "kinetic_energy_and_motion": "O 64%, V 19%, Zn 17%; turns V₂O₇ groups"}, {"frequency_cm-1": 151, "symmetry": "Bg", "area_percent_of_strongest": "<1", "kinetic_energy_and_motion": "Zn 78%, O 21%"}, {"frequency_cm-1": 163, "symmetry": "Ag", "area_percent_of_strongest": 1, "kinetic_energy_and_motion": "Zn 69%, O 19%"}, {"frequency_cm-1": 255, "symmetry": "Ag", "area_percent_of_strongest": 10, "kinetic_energy_and_motion": "O 81%, V 18%; bends V₂O₇ groups"}, {"frequency_cm-1": 261, "symmetry": "Bg", "area_percent_of_strongest": 19, "kinetic_energy_and_motion": "O 87%; bends V₂O₇ groups"}, {"frequency_cm-1": 291, "symmetry": "Ag", "area_percent_of_strongest": 9, "kinetic_energy_and_motion": "O 67%, Zn 22%"}, {"frequency_cm-1": 330, "symmetry": "Ag", "area_percent_of_strongest": 19, "kinetic_energy_and_motion": "O 68%, V 28%; bends V₂O₇ groups"}, {"frequency_cm-1": 341, "symmetry": "Bg", "area_percent_of_strongest": 6, "kinetic_energy_and_motion": "O 53%, V 36%; bends V₂O₇ groups"}, {"frequency_cm-1": 383, "symmetry": "Ag", "area_percent_of_strongest": 6, "kinetic_energy_and_motion": "O 59%, V 37%; bends V₂O₇ groups"}, {"frequency_cm-1": 404, "symmetry": "Bg", "area_percent_of_strongest": 3, "kinetic_energy_and_motion": "O 94%; stretches Zn–O"}, {"frequency_cm-1": 488, "symmetry": "Ag", "area_percent_of_strongest": 8, "kinetic_energy_and_motion": "V 58%, O 42%; stretches V–O symmetrically"}, {"frequency_cm-1": 793, "symmetry": "Ag", "area_percent_of_strongest": 14, "kinetic_energy_and_motion": "O 74%, V 26%; stretches V–O antisymmetrically"}, {"frequency_cm-1": 880, "symmetry": "Bg", "area_percent_of_strongest": 10, "kinetic_energy_and_motion": "O 69%, V 30%; stretches V–O antisymmetrically"}, {"frequency_cm-1": 893, "symmetry": "Ag", "area_percent_of_strongest": 100, "kinetic_energy_and_motion": "O 91%; stretches V–O"}], "optical_modes_by_where_symmetry_allows_them": {"Raman": "8Ag + 7Bg", "infrared": "6Au + 9Bu"}, "mean_electronic_permittivity": 4.85}, "structure": {"cell": {"a": 6.576, "b": 8.436, "c": 4.98, "beta": 105.38}, "sites": [["Zn", "4g", 0, 0.3145, 0], ["V", "4i", 0.2353, 0, 0.4005], ["O", "2c", 0, 0, 0.5], ["O", "4i", 0.4223, 0, 0.7234], ["O", "8j", 0.2224, 0.1672, 0.2091]], "relaxed_in": "r²SCAN", "starting_structure": "a calculated one from the Materials Project"}, "ground_state": {"method": "r²SCAN", "program": "dft", "energy_above_hull_meV_per_atom": 23, "magnetic_order": "none"}, "notes_on_the_results": {"notes": ["In the vibration at 893 cm⁻¹, with the largest move of an atom taken as 0.1 Å, the first-order changes of length include −0.02 to +0.11 Å for V–O (1.69 to 1.75 Å long, and changing most at 1.69) and −0.08 to −0.02 Å for Zn–O (1.99 to 2.33 Å long, and changing most at 1.99).", "With a least direct gap of only 2.61 eV in r²SCAN, the Raman strengths are rough, and in our test a gap of 1.2 eV gave ZnO the wrong strongest line. They grow fast as a gap narrows, so any error in the gap shows in them, and a laser of 2.33 eV that is near the real gap, or above it, gives other strengths, by resonance.", "Its harmonic spectrum, by frozen waves, has a mode of 75i cm⁻¹ at q = (0, 0, 1/2), so the crystal may distort at 0 K, and all of this is for the undistorted structure.", "The remaining notes are on the crystal's structure and ground state.", "The crystal lies 23 meV per atom above another structure of this formula, one from the Materials Project in space group C2/c."]}, "run_times": {"this_property": ["r²SCAN DFPT Γ-point phonons, permittivity and Born charges with their ground state (11 atoms, 128 k-points, further k-points of its own for the field's response): 24 s on 16 vCPUs (Intel Xeon).", "r²SCAN DFPT Γ-point phonons with their ground state (11 atoms, 504 k-points): 72 s on 16 vCPUs (AMD EPYC).", "r²SCAN DFPT Raman tensors and χ⁽²⁾ with their ground state (11 atoms, 5×5×5 k-mesh, further k-points of its own for the field's response): 86 s on 16 vCPUs (AMD EPYC).", "Together these used 49 vCPU-minutes."]}}